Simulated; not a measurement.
{"formula": "LiCe2HO3", "space_group": "Immm", "property": "relaxed structure and formation energy", "method": {"name": "r²SCAN", "program": "dft", "known_error": "On oxides and halides in our tests, it missed measured formation enthalpies by 0.07 eV per atom and volumes by 1% on average."}, "notes": ["A learned potential took the relaxation's first steps, and DFT finished it. No distortion of lower symmetry was looked for, except any that an order of spins or orbitals brings, so the crystal may be unstable against one.", "The hull is built from a list of measured and predicted phases of these elements, in the same method. Most of those were relaxed by a learned potential and then loosely by DFT, which in a few left the potential's cell as it was.", "A label such as O1 counts that element's sites, in the structure's order.", "The formation energy is relative to bcc Li, fcc Ce, O₂ molecules and H₂ molecules.", "Our list of phases has no other structure of this formula, so none was compared.", "r²SCAN leaves the 4f electron of trivalent Ce at the Fermi level, which can make an insulator a metal. A partly filled 4f shell has several states in r²SCAN, and a calculation can end in one that is up to 0.1 eV per atom above the lowest.", "Beside the open 4f shell of trivalent Ce, Eu or Yb, the gap in r²SCAN usually opens at the 4f levels, and was 4 to 8 times too narrow in our tests on five oxides.", "r²SCAN can choose the wrong magnetic order, or give one to a crystal that really has none.", "The moment on Ce is the spin alone, without the orbital moment, which opposes the spin and is usually larger."], "caution": "Some of these results are doubtful; see the notes after them.", "structure": {"cell": {"a": 3.505, "b": 3.734, "c": 12.737}, "sites": [["Li", "2a", 0, 0, 0], ["Ce", "4i", 0, 0, 0.363], ["O", "2d", 0.5, 0, 0.5], ["O", "4i", 0, 0, 0.1771], ["H", "2b", 0, 0.5, 0.5]], "relaxed_in": "r²SCAN", "before_relaxation": {"source": "a calculated one from the Materials Project", "space_group": "Immm", "cell": {"a": 3.5, "b": 3.75, "c": 12.554}, "sites": [["Li", "2a", 0, 0, 0], ["Ce", "4i", 0, 0, 0.3618], ["O", "2d", 0.5, 0, 0.5], ["O", "4i", 0, 0, 0.1769], ["H", "2b", 0, 0.5, 0.5]]}}, "values": {"formation_energy_eV_per_atom": -2.744, "energy_above_hull_meV_per_atom": 1, "cohesive_energy_eV_per_atom": 5.66, "band_gap_eV": 0.08, "density_g_per_cm3": 6.7, "volume_Å3_per_atom": 11.9, "magnetic_order": "ferromagnetic", "kind_of_order_is_decided_in_this_method": false, "net_moment_μB_per_formula_unit": 2.0, "dimensions_of_bonding": 3, "is_polar": false, "nearest_neighbours_Å": {"Li–H": 1.75, "Li–O": 1.87, "Ce–O": 2.37}, "neighbours": {"Li": "2 H at 1.75 Å and 4 O (2 at 1.87 and 2 at 2.26 Å, the nearest two 180° apart) [LiH₂O₄ octahedron, uneven bonds]", "Ce": "7 O (1 at 2.37, 2 at 2.47 and 4 at 2.61 Å) and 2 H at 2.56 Å", "O1": "2 Li at 1.87 Å (180° apart) and 4 Ce at 2.47 Å", "O2": "1 Li at 2.26 Å and 5 Ce (1 at 2.37 and 4 at 2.61 Å)", "H": "2 Li at 1.75 Å (180° apart) and 4 Ce at 2.56 Å"}, "shortest_distances_of_other_pairs_Å": {"Li–Ce": 3.1, "Ce–Ce": 3.49, "Li–Li": 3.5}, "lowest_mixture_of_other_formulas": [{"formula": "Ce2O3", "space_group": "Ia-3", "share_of_atoms": 0.714, "formation_energy_eV_per_atom": -3.656, "structure_is_from": "the Materials Project"}, {"formula": "LiH", "space_group": "Fm-3m", "share_of_atoms": 0.286, "formation_energy_eV_per_atom": -0.468, "structure_is_from": "the Materials Project"}], "energy_above_that_mixture_meV_per_atom": 1}, "notes_on_the_results": {"notes": ["Through its 4 O and 2 H, Li shares faces with 8 Ce, and corners with 4 Li (Li–H/O–Li 180°) and 2 Ce. Through its 7 O and 2 H, Ce shares faces with 4 Li and 5 Ce, edges with 4 Ce, and corners with 1 Li and 8 Ce.", "The relaxed crystal is itself among the listed phases, one from the Materials Project, and the Materials Project or the COD lists a sample in its space group.", "The magnetic order is undecided, since the lowest states are too close to rank with confidence.", "A distortion to a lower symmetry shifts atoms by up to 0.06 Å, which is averaged out in the structure that is given. Before that averaging, Ce has 7 O at 2.37 to 2.66 Å.", "Whether the band gap is direct is left open, since the calculated cell, of 14 atoms, is nearly 2 copies of a smaller one, whose bands it folds together."]}, "run_times": {"relaxation_and_ground_state": ["r²SCAN single point, 10 runs: from 8 s (7 atoms, 392 k-points, light settings) to 94 s (14 atoms, 196 k-points, spin-polarised, light settings) on 4 vCPUs (AMD EPYC), summing to 7.7 min.", "r²SCAN single point, 14 runs (spin-polarised): from 13 s (14 atoms, 240 k-points, light settings) to 10 min (28 atoms, 144 k-points, light settings) on 16 vCPUs (AMD EPYC), summing to 32 min.", "r²SCAN relaxation, 5 runs (spin-polarised): from 81 s (7 atoms, 480 k-points, 9 steps) to 25 min (28 atoms, 144 k-points, 6 steps) on 16 vCPUs (AMD EPYC), summing to 54 min.", "r²SCAN relaxation (28 atoms, 72 k-points, spin-polarised, 11 steps): 27 min on 32 vCPUs (AMD EPYC).", "r²SCAN relaxation, with its SCF unconverged, 2 runs (spin-polarised): 29 s (14 atoms, 120 k-points) and 3.1 min (28 atoms, 72 k-points) on 16 vCPUs (AMD EPYC).", "r²SCAN single point with band energies, 3 runs (14 atoms, 576 k-points, spin-polarised): from 4.0 min (bands at 37 k-points) to 4.6 min (bands at 370 k-points) on 16 vCPUs (AMD EPYC), summing to 13 min.", "Together these used 43 vCPU-hours."]}}